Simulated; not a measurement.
{"formula": "CsSmGeSe4", "space_group": "P2_12_12_1", "property": "the gap in a hybrid made for molecules, with unscreened exchange at long range", "method": {"name": "a long-range corrected hybrid, starting from the crystal as relaxed in r²SCAN+rVV10", "program": "dft", "settings": {"hybrid": "LC-wPBE"}, "run_in": "LC-ωPBE", "as_run": ["The DFT code calculated the crystal as relaxed in r²SCAN+rVV10, with no atom moved, in LC-ωPBE, which has no exact exchange at short range and 100% at long range, on PBE."], "in_general": "CAM-B3LYP (Yanai et al., 2004) and LC-ωPBE (Vydrov and Scuseria, 2006) lack a crystal's screening. Spin–orbit coupling and zero-point motion are left out. Allowing for those, in our tests CAM-B3LYP's gaps were 1 to 3 eV too wide in semiconductors and main-group oxides, and LC-ωPBE's 4 to 5, reaching 5 and 7 with partly filled d shells. CAM-B3LYP was within about 1 eV in alkali halides and alkaline-earth fluorides. The DFT code gives the levels and the moments. Our own scripts find the band edges, taking levels between the k-mesh's points from a like hybrid of shorter range.", "caveats": ["The 4f electrons of Sm are held in the core, so these bands lack their levels, some of which may really lie inside a gap.", "Our PAW files hold the 4f electrons of Sm in the core, as those of a trivalent ion, so its 4f moments and levels are left out unless a method treats that shell by name."]}, "notes": ["The DFT code calculated the crystal as relaxed in r²SCAN+rVV10, with no atom moved, in LC-ωPBE, which has no exact exchange at short range and 100% at long range, on PBE.", "The 4f electrons of Sm are held in the core, so these bands lack their levels, some of which may really lie inside a gap."], "values": {"band_gap_by_LC-ωPBE_in_eV": 7.24}, "structure": {"cell": {"a": 6.713, "b": 7.075, "c": 18.255}, "sites": [["Cs", "4a", -0.0012, 0.0085, 0.0304], ["Sm", "4a", 0.2066, 0.5165, 0.7265], ["Ge", "4a", 0.2113, 0.0186, 0.336], ["Se", "4a", 0.0541, 0.7385, 0.8568], ["Se", "4a", 0.0636, 0.5154, 0.0867], ["Se", "4a", 0.0953, 0.2574, 0.8498], ["Se", "4a", 0.1037, 0.0812, 0.2161]], "relaxed_in": "r²SCAN+rVV10", "starting_structure": "a measured one from the Crystallography Open Database"}, "notes_on_the_results": {"notes": ["Band gap (LC-ωPBE): 7.24 eV, indirect, from Γ to the zone-boundary point k = (0.5, 0, 0). The least direct gap is 7.32 eV, at Γ. r²SCAN+rVV10's own gap is 2.05 eV, and its least direct gap is 2.10 eV. Here k is in the reciprocal axes of the conventional cell."]}, "run_times": {"this_calculation": ["LC-ωPBE single point (28 atoms, 12 k-points): 3.4 min on 32 vCPUs (AMD EPYC).", "The DFT code, double-range-separated hybrid single point with band energies (28 atoms, 12 k-points, bands at 7 k-points): 9.8 min on 32 vCPUs (AMD EPYC).", "Together these used 7.0 vCPU-hours."]}}